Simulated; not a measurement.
{"formula": "CaCuBi", "space_group": "P6_3/mmc", "property": "surface energy and work function", "of": {"face": "(1 0 -1 0)", "termination": "half a plane of Ca, with CuBi at 1.31 Å beneath it as cut"}, "method": {"name": "r²SCAN+rVV10 on a slab", "program": "dft", "known_error": "In our r²SCAN tests, work functions were 0.2 eV too low on average and up to 0.7 (37 faces of 16 crystals), and five elements' mean surface energies within 21% of measurement; compounds' are untested."}, "notes": ["The surface stress is rough: in our test on one face of a metal, it went from 0.8 to 1.9 N/m with the mesh and the thickness.", "The cut leaves half of one plane on each side, and a face that ends in a whole plane can have very different values.", "The cut breaks 16.1 Ca–Bi (3.33 Å), 16.1 Ca–Cu (3.33 Å) and 5.4 Cu–Bi (2.62 Å) bonds per nm², for the two new faces together.", "The slab is bare and stoichiometric. A learned potential (PET-OMat) chose its cut and starting positions, from which r²SCAN+rVV10 relaxed it, with its middle held. A reconstruction may have been missed, and no other thickness was tried.", "The values leave out spin–orbit coupling."], "caution": "The crystal's structure or ground state is in some doubt; see the notes after the results.", "values": {"surface_energy_J_per_m2": 1.05, "work_function_eV": 2.15, "tensile_surface_stress_averaged_over_directions_N_per_m": -0.1, "outer_atoms_move_out_from_slab_middle_A": {"Ca": -0.35}}, "structure": {"cell": {"a": 4.538, "c": 8.198}, "sites": [["Ca", "2a", 0, 0, 0], ["Cu", "2c", "1/3", "2/3", 0.25], ["Bi", "2d", "1/3", "2/3", 0.75]], "relaxed_in": "r²SCAN+rVV10", "starting_structure": "a calculated one from the Materials Project", "slab": {"atoms": 24, "thickness_A": 15.7, "surface_cell": {"a": 4.54, "b": 8.2, "gamma": 90.0}}}, "ground_state": {"method": "r²SCAN+rVV10", "program": "dft", "energy_above_hull_meV_per_atom": 53, "magnetic_order": "none"}, "notes_on_the_results": {"notes": ["Another cut of this face gives 0.94 J/m².", "The remaining notes are on the crystal's structure and ground state.", "The ground state's bands, in r²SCAN+rVV10, touch or overlap only slightly, and that functional can close a real gap.", "Spin–orbit coupling takes the ground state's density of states at the Fermi level from 0.03 to 0.06 per eV per atom."]}, "run_times": {"this_property": ["The learned potential PET-OMat, first guess at the structure, which DFT may not use (6 atoms): 9 s on 4 vCPUs (AMD EPYC).", "The learned potential PET-OMat, screening and relaxations of candidate slabs, 3 runs (at most 112 atoms): from 28 s (1 face) to 4.0 min (13 faces) on 16 vCPUs, summing to 5.2 min.", "r²SCAN+rVV10 relaxation in a fixed cell, 4 runs (cell with vacuum): from 36 s (24 atoms, 40 k-points, 4 steps) to 70 s (24 atoms, 40 k-points, 7 steps) on 16 vCPUs (AMD EPYC), summing to 3.5 min.", "r²SCAN+rVV10 single point, 5 runs: from 16 s (12 atoms, 672 k-points) to 47 s (30 atoms, 60 k-points, cell with vacuum) on 16 vCPUs (AMD EPYC), summing to 2.9 min.", "r²SCAN+rVV10 single point, 2 runs (6 atoms): 48 s (1,428 k-points) and 77 s (1,380 k-points) on 4 vCPUs (AMD EPYC).", "r²SCAN+rVV10 single point with band energies (24 atoms, 84 k-points, bands at 22 k-points, cell with vacuum): 62 s on 16 vCPUs (AMD EPYC).", "Together these used 3.5 vCPU-hours.", "These runs were for 4 cuts of its faces together."]}}